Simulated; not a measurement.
{"series": "Exchange of Br in MBr5 with H2, in the gas", "what_changes": "the central atom, M", "about": "These values are gathered from the members' own records, and the series may have further members that aren't given here. A pair of members is compared in the methods that have both. The methods disagree on it if two put it in opposite orders, each by more than any stated margin, and it's otherwise too close to tell if one is within that margin. Signs are counted likewise. A percentage is null where the mean size is within the margin. Agreement between methods doesn't show that they're right.", "quantities": [{"quantity": "the reaction's enthalpy at 298 K, in kJ/mol", "methods_and_checks": ["Single points, in Gaussian bases, on PBE0-D3(BJ) structures, with shared vibrational and spin–orbit terms. CCSD(T) is in a triple-zeta basis, with MP2's correction to quadruple zeta. A member may never have been made. The check that follows covers only the members that are marked as within it. On 30 measured exchange enthalpies (nearly all the mean, per ligand, of replacing all of a centre's halides, methyls or hydrides with HF or water), ωB97M-V is off by a mean of 5 kJ/mol (11%), and passes the marks that were set beforehand."], "members": [{"member": "TaBr5", "ωB97M-V": 96.5, "PBE0-D3(BJ)": 103.3, "r²SCAN-D4": 111.1, "ωB97M(2)": 108.6, "CCSD(T)": 105.8}, {"member": "MoBr5", "ωB97M-V": 36.3, "PBE0-D3(BJ)": 49.0, "r²SCAN-D4": 61.2, "ωB97M(2)": 60.7, "CCSD(T)": 48.5}, {"member": "WBr5", "note": "WBr5 has a degenerate ground state, whose spin–orbit lowering (about 14 kJ/mol to first order) is treated only roughly, and may be missed in part or wholly. Every method shares that error.", "ωB97M-V": 67.0, "PBE0-D3(BJ)": 74.4, "r²SCAN-D4": 82.1, "ωB97M(2)": 82.6, "CCSD(T)": 76.6}], "agreement": {"margin": 4.0, "all methods": {"on_each_member's_sign": {"agree": 3, "disagree": 0}, "on_each_pair's_order": {"agree": 3, "disagree": 0}}, "PBE0-D3(BJ) against ωB97M-V": {"on_each_member's_sign": {"agree": 3, "disagree": 0}, "on_each_pair's_order": {"agree": 3, "disagree": 0}, "mean_difference": 8.97, "mean_absolute_difference_as_percent_of_the_mean_size": 13.5, "mean_absolute_difference_in_changes_between_members_as_percent_of_their_mean_size": 9.8}, "r²SCAN-D4 against ωB97M-V": {"on_each_member's_sign": {"agree": 3, "disagree": 0}, "on_each_pair's_order": {"agree": 3, "disagree": 0}, "mean_difference": 18.2, "mean_absolute_difference_as_percent_of_the_mean_size": 27.3, "mean_absolute_difference_in_changes_between_members_as_percent_of_their_mean_size": 17.1}, "ωB97M(2) against ωB97M-V": {"on_each_member's_sign": {"agree": 3, "disagree": 0}, "on_each_pair's_order": {"agree": 3, "disagree": 0}, "mean_difference": 17.4, "mean_absolute_difference_as_percent_of_the_mean_size": 26.1, "mean_absolute_difference_in_changes_between_members_as_percent_of_their_mean_size": 20.4}, "CCSD(T) against ωB97M-V": {"on_each_member's_sign": {"agree": 3, "disagree": 0}, "on_each_pair's_order": {"agree": 3, "disagree": 0}, "mean_difference": 10.4, "mean_absolute_difference_as_percent_of_the_mean_size": 15.6, "mean_absolute_difference_in_changes_between_members_as_percent_of_their_mean_size": 4.8}}}, {"quantity": "the saddle point's enthalpy over the separate reactants at 298 K, in kJ/mol", "methods_and_checks": ["Single points, in Gaussian bases, on PBE0-D3(BJ) structures, with shared vibrational and spin–orbit terms. CCSD(T) is in a triple-zeta basis, with MP2's correction to quadruple zeta. A member may never have been made. The check that follows covers only the members that are marked as within it. A check on 9 measured activation energies (of β-hydride elimination from alkyls of B, Al and Ga, and of the decay of SiH4, Si2H6 and GeH4) missed its marks, as only 5 gave a saddle in PBE0. With ωB97M-V added for such saddles, 9 of the same cases give one, and ωB97M-V is off by a mean of 10 kJ/mol (6.3%), and most on Si2H6, whose saddle lies under its products. Its changes between like molecules are 83% off, and too few are clear for a verdict. Any complex of the two reactants isn't calculated here. Where a Lewis acid meets a base such as NH3 or H2O, the barrier from their complex can be higher by 100 kJ/mol or more."]}]}